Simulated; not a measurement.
{"formula": "LiSrNiF6", "space_group": "P-31c", "property": "a calculation that gave no result", "of": {"calculation": "magnetocrystalline anisotropy", "settings": {"functional": "r2SCAN", "self-consistent": false}}, "method": {"name": "magnetocrystalline anisotropy, for the crystal as relaxed in r²SCAN+U (U = 2.4 eV on Ni)", "program": "dft"}, "notes": ["The remaining notes are on the crystal's structure and ground state.", "In our tests on five chlorides and bromides, the gap in r²SCAN with a U was up to 1.5 eV too narrow. We have tested no fluoride, whose gap may be several eV too narrow.", "r²SCAN+U can choose the wrong magnetic order, or give one to a crystal that really has none."], "caution": "The crystal's structure or ground state is in some doubt; see the notes after the results.", "structure": {"cell": {"a": 5.15, "c": 10.383}, "sites": [["Li", "2c", "1/3", "2/3", 0.25], ["Sr", "2b", 0, 0, 0], ["Ni", "2d", "2/3", "1/3", 0.25], ["F", "12i", 0.0171, 0.3755, 0.6466]], "relaxed_in": "r²SCAN+U (U = 2.4 eV on Ni)", "starting_structure": "a calculated one from the Materials Project"}, "ground_state": {"method": "r²SCAN+U", "program": "dft", "energy_above_hull_meV_per_atom": 27, "magnetic_order": "antiferromagnetic", "kind_of_order_is_decided_in_this_method": false}, "notes_on_the_results": {"notes": ["The anisotropy is not settled, since r²SCAN loses the gap that the crystal has in its ground state; and since the spins' response to spin–orbit coupling could not be solved in second variation. The finest k-mesh has 196 points, with a smearing of 0.1 eV.", "The remaining notes are on the crystal's structure and ground state.", "Another structure of this formula, one from the Materials Project in space group Cc, which starts out like the crystal and relaxes to a lower minimum that is 2% smaller in volume, lies 12 meV per atom below the crystal.", "The magnetic order is undecided, since the lowest states are too close to rank with confidence.", "The gap depends on the order: in r²SCAN+U and on the same k-points, another state, with a net moment of 3.0 μB per formula unit, has a gap that is 0.07 eV narrower."]}, "run_times": {"this_calculation": ["r²SCAN single point with force-theorem magnetic anisotropy (18 atoms, 48 k-points, spin-polarised): 7.4 min on 4 vCPUs (Intel Xeon).", "r²SCAN single point with force-theorem magnetic anisotropy, stopped by an error (18 atoms, 196 k-points, spin-polarised): 83 s on 16 vCPUs (AMD EPYC).", "r²SCAN single point (18 atoms, 48 k-points, spin-polarised): 4.5 min on 4 vCPUs (AMD EPYC).", "r²SCAN single point (18 atoms, 196 k-points, spin-polarised): 38 s on 16 vCPUs (AMD EPYC).", "pymatgen, Ewald sums of magnetic dipoles: 2 s on 4 vCPUs (AMD EPYC).", "Together these used 80 vCPU-minutes."]}}